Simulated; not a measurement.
{"material": "amorphous LaPO₄ on Ge", "family": "amorphous insulators on silicon, germanium and other cubic channels", "design": {"channel": "Ge", "host": "La", "guest": "P", "share": 0.5, "nitrogen": 0}, "what": "one periodic stack of amorphous LaPO₄ and Ge(001), with two interfaces", "formula": "La21Ge88O100P21", "method": "A stack is periodic, with two abrupt interfaces on Ge(001), and has no native oxide, interlayer, hydrogen or fixed charge. The insulator has just enough extra anions to take the electrons of the faces' cut bonds. The insulator was melted and quenched between the faces by the learned potential PET-MAD, with every mass set to 25 u, under restraints that keep the channel whole, its back bonds free of anions, the anions apart and the film unpolarised. Then r²SCAN relaxed it for up to about eight steps at one k-point, with the channel's inner planes held, and lined up the two sides by the potentials at their atoms. The insulator's edges are medians over 6 cells of the glass alone, which PET-MAD quenched and r²SCAN relaxed. They are from PBE0 with 1/ε∞ of exact exchange, in one snapshot of PET-MAD's zero-point and 300 K vibrations. The channel's edges are HSE06's at r²SCAN's lattice, with the valence edge raised as spin–orbit coupling raises r²SCAN's. The code is our DFT code, but for the channel's lattice and spin–orbit shift and the glass's ε∞, which are VASP's.", "check_against_measurements": {"summary": "This method failed its check, against internal photoemission from one group on 12 channels and photoemission from seven groups on silicon. Between channels, a change in the insulator's conduction edge over the channel's valence edge was 0.68 eV off (root mean square), where 0.5 was allowed and predicting no change gives 0.70. A change of insulator was 0.69 eV off for electrons, against 0.64, and 0.87 for holes, against 0.92. Without silica, both were about twice as far off as predicting no change. Against internal photoemission, the conduction edges of insulators other than silica lay 0.5 eV too low on silicon, on average, and 0.5 eV too high on germanium. Barriers for holes were 0.7 eV too high on average, and Al₂O₃'s and HfO₂'s on silicon 0.9 to 2.3 eV too high. Nine of the alloy channels weren't compared, SiGe among them. The channel's gap, which the barrier for electrons subtracts, is unchecked, as are the density, the permittivity and the bonds.", "properties": {}}, "caveats": ["The potential feels no long-range field, and it sets where the ions near the interface end up, and so the interface's dipole. Melting eight pairs again in r²SCAN moved their mean barriers by up to 0.7 eV, and the standard errors leave that out.", "A stack has a gap if r²SCAN gives it over 0.3 eV at its one k-point. The others are averaged in, and the mean is unsound if they are the majority.", "By our own rule, a cell is partly crystallised if its cations' strongest Bragg peak is over half a perfect crystal's. Glassy ones have 0.15 to 0.4 of it, and some lie between.", "The hybrid's gaps of these glasses can miss those of real films by about 2 eV either way. Silica's is 9.9 eV against a measured 8.9 (Afanas'ev and Stesmans, 2000)."], "against_photoemission": "This very pair wasn't compared. In the check's Hf₂La₂O₇ on Ge, the insulator's conduction edge over the channel's valence edge is 0.71 eV above one group's measured value, and the barrier for holes is 0.65 eV below what follows from that group's gap of the insulator. This design may miss by another amount.", "this_stack": {"electron_barrier_ev": 3.153, "hole_barrier_ev": 3.726, "r2scan_gap_at_one_k_point_ev": 0.648}, "mean_of_all_stacks": {"electron_barrier_ev": 3.884, "hole_barrier_ev": 2.993, "percent_with_a_gap": 90.0}, "partly_crystallised": false, "strongest_bragg_peak_of_the_cations": 0.212, "mean_atom_of_the_channel_faces": {"bonds_to_insulator_anions": 2.062, "bonds_to_insulator_cations": 0.0, "bonds_along_the_face": 0.0, "share_with_under_four_bonds": 0.0}, "largest_force_left_ev_angstrom": 0.239, "quench_ps": 13.8, "structure_from_learned_potential": {"lattice_angstrom": [[11.361, 0.0, 0.0], [0.0, 11.361, 0.0], [0.0, 0.0, 32.693]], "sites_fractional": [["Ge", 0.041, 0.0136, 0.4438], ["Ge", 0.2486, 0.2232, 0.436], ["Ge", 0.9816, 0.4768, 0.4347], ["Ge", 0.2763, 0.769, 0.4299], ["Ge", 0.4762, 0.979, 0.4417], ["Ge", 0.7686, 0.2764, 0.4442], ["Ge", 0.5425, 0.508, 0.4459], ["Ge", 0.7466, 0.7204, 0.431], ["Ge", 0.1291, 0.3637, 0.3955], ["Ge", 0.3799, 0.1153, 0.3909], ["Ge", 0.1278, 0.8796, 0.3906], ["Ge", 0.3921, 0.6131, 0.3975], ["Ge", 0.6297, 0.3697, 0.394], ["Ge", 0.8828, 0.1236, 0.4022], ["Ge", 0.6214, 0.8707, 0.3966], ["Ge", 0.8837, 0.6165, 0.3875], ["Ge", 0.9979, 0.2458, 0.3509], ["Ge", 0.2518, 0.0002, 0.3466], ["Ge", 0.0036, 0.7519, 0.3478], ["Ge", 0.2521, 0.498, 0.352], ["Ge", 0.5018, 0.2486, 0.3496], ["Ge", 0.7517, 0.0014, 0.3537], ["Ge", 0.5012, 0.7474, 0.3499], ["Ge", 0.7479, 0.4961, 0.3475], ["Ge", 0.125, 0.125, 0.3041], ["Ge", 0.375, 0.375, 0.3041], ["Ge", 0.125, 0.625, 0.3041], ["Ge", 0.375, 0.875, 0.3041], ["Ge", 0.625, 0.125, 0.3041], ["Ge", 0.875, 0.375, 0.3041], ["Ge", 0.625, 0.625, 0.3041], ["Ge", 0.875, 0.875, 0.3041], ["Ge", 0.0, 0.0, 0.2606], ["Ge", 0.25, 0.25, 0.2606], ["Ge", 0.0, 0.5, 0.2606], ["Ge", 0.25, 0.75, 0.2606], ["Ge", 0.5, 0.0, 0.2606], ["Ge", 0.75, 0.25, 0.2606], ["Ge", 0.5, 0.5, 0.2606], ["Ge", 0.75, 0.75, 0.2606], ["Ge", 0.125, 0.375, 0.2172], ["Ge", 0.375, 0.125, 0.2172], ["Ge", 0.125, 0.875, 0.2172], ["Ge", 0.375, 0.625, 0.2172], ["Ge", 0.625, 0.375, 0.2172], ["Ge", 0.875, 0.125, 0.2172], ["Ge", 0.625, 0.875, 0.2172], ["Ge", 0.875, 0.625, 0.2172], ["Ge", 0.0, 0.25, 0.1737], ["Ge", 0.25, 0.0, 0.1737], ["Ge", 0.0, 0.75, 0.1737], ["Ge", 0.25, 0.5, 0.1737], ["Ge", 0.5, 0.25, 0.1737], ["Ge", 0.75, 0.0, 0.1737], ["Ge", 0.5, 0.75, 0.1737], ["Ge", 0.75, 0.5, 0.1737], ["Ge", 0.125, 0.125, 0.1303], ["Ge", 0.375, 0.375, 0.1303], ["Ge", 0.125, 0.625, 0.1303], ["Ge", 0.375, 0.875, 0.1303], ["Ge", 0.625, 0.125, 0.1303], ["Ge", 0.875, 0.375, 0.1303], ["Ge", 0.625, 0.625, 0.1303], ["Ge", 0.875, 0.875, 0.1303], ["Ge", 0.9971, 0.005, 0.085], ["Ge", 0.252, 0.2428, 0.0848], ["Ge", 0.0035, 0.4984, 0.0856], ["Ge", 0.2529, 0.7464, 0.0893], ["Ge", 0.5052, 0.9992, 0.0843], ["Ge", 0.744, 0.2516, 0.0858], ["Ge", 0.5104, 0.4908, 0.0872], ["Ge", 0.7569, 0.7411, 0.0881], ["Ge", 0.1176, 0.3614, 0.0425], ["Ge", 0.3805, 0.1239, 0.0376], ["Ge", 0.1329, 0.8733, 0.0475], ["Ge", 0.3764, 0.6147, 0.0498], ["Ge", 0.6052, 0.3509, 0.0389], ["Ge", 0.8559, 0.1199, 0.0404], ["Ge", 0.6373, 0.8643, 0.0451], ["Ge", 0.8757, 0.6195, 0.0411], ["Ge", 0.9649, 0.2618, 0.999], ["Ge", 0.2763, 0.9623, 0.0004], ["Ge", 0.9933, 0.7736, 0.0038], ["Ge", 0.2631, 0.4823, 0.0075], ["Ge", 0.4327, 0.262, 0.9803], ["Ge", 0.7692, 0.9557, 0.9953], ["Ge", 0.496, 0.7421, 0.0067], ["Ge", 0.7584, 0.4698, 0.0029], ["P", 0.814, 0.1451, 0.8794], ["O", 0.5764, 0.5753, 0.7219], ["O", 0.0218, 0.5587, 0.9213], ["O", 0.6718, 0.5998, 0.4556], ["O", 0.1862, 0.5759, 0.7036], ["P", 0.1616, 0.5886, 0.4948], ["O", 0.5456, 0.4961, 0.9082], ["O", 0.7649, 0.2663, 0.8907], ["La", 0.9042, 0.099, 0.7893], ["O", 0.9516, 0.8506, 0.8723], ["La", 0.5654, 0.8241, 0.7516], ["O", 0.5746, 0.6461, 0.6435], ["P", 0.1197, 0.6356, 0.9368], ["O", 0.3565, 0.9244, 0.8515], ["O", 0.4213, 0.1014, 0.5679], ["O", 0.298, 0.2072, 0.9521], ["O", 0.9195, 0.3053, 0.7715], ["O", 0.2085, 0.0896, 0.6951], ["O", 0.213, 0.0075, 0.5824], ["O", 0.7, 0.2667, 0.4921], ["La", 0.1582, 0.8554, 0.5325], ["O", 0.1726, 0.8236, 0.729], ["La", 0.8386, 0.337, 0.6956], ["P", 0.0392, 0.3402, 0.7906], ["O", 0.9569, 0.4054, 0.5714], ["O", 0.2556, 0.5029, 0.4872], ["O", 0.0099, 0.2026, 0.952], ["O", 0.3642, 0.8725, 0.4587], ["O", 0.8245, 0.0583, 0.9152], ["O", 0.5346, 0.3663, 0.7368], ["O", 0.0621, 0.7527, 0.9537], ["O", 0.4833, 0.099, 0.8433], ["O", 0.3906, 0.8496, 0.9878], ["O", 0.7939, 0.623, 0.6218], ["O", 0.7694, 0.1519, 0.7268], ["P", 0.256, 0.3338, 0.5995], ["O", 0.5118, 0.6769, 0.9532], ["O", 0.5323, 0.9333, 0.8937], ["P", 0.4866, 0.9666, 0.8503], ["O", 0.7018, 0.0834, 0.5872], ["O", 0.0408, 0.8254, 0.5916], ["O", 0.7968, 0.9732, 0.6788], ["O", 0.5943, 0.0148, 0.7114], ["O", 0.0014, 0.4808, 0.6806], ["O", 0.3483, 0.2539, 0.7426], ["O", 0.0212, 0.2901, 0.5086], ["La", 0.3556, 0.819, 0.9152], ["O", 0.1135, 0.4119, 0.7604], ["O", 0.3451, 0.2624, 0.4742], ["O", 0.1591, 0.1099, 0.4569], ["O", 0.8478, 0.6659, 0.5363], ["P", 0.7037, 0.6043, 0.7454], ["O", 0.3498, 0.4672, 0.7639], ["O", 0.0325, 0.2184, 0.6877], ["O", 0.7884, 0.2277, 0.6358], ["O", 0.1075, 0.9697, 0.8431], ["O", 0.0997, 0.2192, 0.7986], ["P", 0.2493, 0.2574, 0.9113], ["O", 0.8566, 0.4076, 0.4584], ["O", 0.1386, 0.6313, 0.5391], ["O", 0.8259, 0.8909, 0.5394], ["O", 0.6513, 0.4122, 0.6754], ["La", 0.9788, 0.3658, 0.9011], ["O", 0.0181, 0.0387, 0.7327], ["O", 0.2274, 0.9562, 0.9485], ["O", 0.1073, 0.7483, 0.8265], ["O", 0.2802, 0.2432, 0.6338], ["O", 0.8718, 0.3817, 0.978], ["P", 0.5476, 0.4559, 0.6986], ["La", 0.9861, 0.6202, 0.593], ["La", 0.9298, 0.8362, 0.7211], ["O", 0.191, 0.7142, 0.4738], ["O", 0.379, 0.892, 0.7088], ["La", 0.4222, 0.108, 0.6776], ["O", 0.6613, 0.7737, 0.5119], ["O", 0.7482, 0.7137, 0.7219], ["O", 0.7618, 0.9497, 0.7528], ["La", 0.7369, 0.4569, 0.528], ["O", 0.3664, 0.3637, 0.5751], ["O", 0.8425, 0.7804, 0.4708], ["P", 0.7292, 0.0275, 0.7143], ["P", 0.6688, 0.6641, 0.61], ["O", 0.9212, 0.9057, 0.9864], ["O", 0.1766, 0.3671, 0.9191], ["O", 0.0355, 0.556, 0.4786], ["O", 0.5716, 0.184, 0.6389], ["O", 0.3828, 0.4122, 0.9829], ["O", 0.6521, 0.2999, 0.5779], ["O", 0.7781, 0.4964, 0.7441], ["O", 0.5304, 0.0392, 0.4873], ["P", 0.0175, 0.293, 0.5536], ["La", 0.7349, 0.8697, 0.8857], ["O", 0.1753, 0.159, 0.8907], ["O", 0.0318, 0.9412, 0.4904], ["P", 0.0529, 0.5959, 0.6971], ["La", 0.2018, 0.8471, 0.6458], ["La", 0.0427, 0.0159, 0.9177], ["O", 0.0343, 0.0018, 0.6596], ["O", 0.9713, 0.1802, 0.5744], ["La", 0.4869, 0.2509, 0.5182], ["O", 0.0053, 0.6368, 0.7391], ["O", 0.6564, 0.6527, 0.7856], ["La", 0.5498, 0.2999, 0.8768], ["La", 0.2065, 0.3614, 0.6929], ["O", 0.9536, 0.8824, 0.7961], ["O", 0.1561, 0.2936, 0.5703], ["O", 0.6225, 0.5838, 0.574], ["P", 0.607, 0.5979, 0.9284], ["O", 0.0269, 0.4097, 0.8305], ["O", 0.4297, 0.4602, 0.6773], ["O", 0.5409, 0.4524, 0.4964], ["O", 0.2153, 0.4455, 0.623], ["P", 0.3475, 0.9979, 0.5821], ["O", 0.2814, 0.7019, 0.6165], ["O", 0.6652, 0.6798, 0.8982], ["O", 0.3818, 0.9695, 0.6274], ["O", 0.7456, 0.0833, 0.845], ["O", 0.1806, 0.5854, 0.976], ["O", 0.5386, 0.2453, 0.9432], ["P", 0.0745, 0.09, 0.6931], ["La", 0.1937, 0.6149, 0.778], ["O", 0.3507, 0.7647, 0.7691], ["P", 0.7953, 0.7772, 0.5162], ["O", 0.3459, 0.2807, 0.8798], ["La", 0.4126, 0.5658, 0.6067], ["P", 0.4179, 0.3523, 0.7649], ["O", 0.7015, 0.8938, 0.9531], ["La", 0.2692, 0.1176, 0.822], ["O", 0.3794, 0.8891, 0.5558], ["O", 0.2138, 0.6719, 0.9065], ["P", 0.6774, 0.2035, 0.6099], ["P", 0.2926, 0.8681, 0.7446], ["La", 0.594, 0.9325, 0.5488], ["O", 0.0294, 0.6982, 0.667], ["O", 0.5642, 0.8997, 0.8197], ["O", 0.7009, 0.5585, 0.9605], ["O", 0.6686, 0.7954, 0.5987], ["O", 0.4594, 0.315, 0.8065], ["O", 0.2859, 0.9783, 0.7709], ["La", 0.9035, 0.0066, 0.5979], ["O", 0.9416, 0.1656, 0.8638], ["P", 0.0331, 0.8576, 0.8336]]}, "structure_after_r2scan": {"lattice_angstrom": [[11.361, 0.0, 0.0], [0.0, 11.361, 0.0], [0.0, 0.0, 32.693]], "sites_fractional": [["Ge", 0.0385, 0.0216, 0.4412], ["Ge", 0.2427, 0.2327, 0.4314], ["Ge", 0.9745, 0.4855, 0.4308], ["Ge", 0.2726, 0.7782, 0.4267], ["Ge", 0.472, 0.9895, 0.4368], ["Ge", 0.7632, 0.2854, 0.4407], ["Ge", 0.5389, 0.5188, 0.4399], ["Ge", 0.7413, 0.7317, 0.4264], ["Ge", 0.1234, 0.3722, 0.3938], ["Ge", 0.3742, 0.1238, 0.3877], ["Ge", 0.1233, 0.8854, 0.389], ["Ge", 0.3862, 0.6211, 0.3958], ["Ge", 0.6265, 0.3755, 0.3912], ["Ge", 0.8801, 0.1301, 0.4015], ["Ge", 0.6171, 0.8786, 0.3937], ["Ge", 0.8789, 0.6245, 0.3849], ["Ge", 0.9975, 0.2481, 0.3498], ["Ge", 0.2511, 0.0007, 0.345], ["Ge", 0.0046, 0.7541, 0.346], ["Ge", 0.2515, 0.5006, 0.3506], ["Ge", 0.5022, 0.2509, 0.3474], ["Ge", 0.7526, 0.0044, 0.3521], ["Ge", 0.5004, 0.7494, 0.3483], ["Ge", 0.748, 0.4981, 0.3457], ["Ge", 0.125, 0.125, 0.3041], ["Ge", 0.375, 0.375, 0.3041], ["Ge", 0.125, 0.625, 0.3041], ["Ge", 0.375, 0.875, 0.3041], ["Ge", 0.625, 0.125, 0.3041], ["Ge", 0.875, 0.375, 0.3041], ["Ge", 0.625, 0.625, 0.3041], ["Ge", 0.875, 0.875, 0.3041], ["Ge", 0.0, 0.0, 0.2606], ["Ge", 0.25, 0.25, 0.2606], ["Ge", 0.0, 0.5, 0.2606], ["Ge", 0.25, 0.75, 0.2606], ["Ge", 0.5, 0.0, 0.2606], ["Ge", 0.75, 0.25, 0.2606], ["Ge", 0.5, 0.5, 0.2606], ["Ge", 0.75, 0.75, 0.2606], ["Ge", 0.125, 0.375, 0.2172], ["Ge", 0.375, 0.125, 0.2172], ["Ge", 0.125, 0.875, 0.2172], ["Ge", 0.375, 0.625, 0.2172], ["Ge", 0.625, 0.375, 0.2172], ["Ge", 0.875, 0.125, 0.2172], ["Ge", 0.625, 0.875, 0.2172], ["Ge", 0.875, 0.625, 0.2172], ["Ge", 0.0, 0.25, 0.1737], ["Ge", 0.25, 0.0, 0.1737], ["Ge", 0.0, 0.75, 0.1737], ["Ge", 0.25, 0.5, 0.1737], ["Ge", 0.5, 0.25, 0.1737], ["Ge", 0.75, 0.0, 0.1737], ["Ge", 0.5, 0.75, 0.1737], ["Ge", 0.75, 0.5, 0.1737], ["Ge", 0.125, 0.125, 0.1303], ["Ge", 0.375, 0.375, 0.1303], ["Ge", 0.125, 0.625, 0.1303], ["Ge", 0.375, 0.875, 0.1303], ["Ge", 0.625, 0.125, 0.1303], ["Ge", 0.875, 0.375, 0.1303], ["Ge", 0.625, 0.625, 0.1303], ["Ge", 0.875, 0.875, 0.1303], ["Ge", 0.9953, 0.0066, 0.0854], ["Ge", 0.2491, 0.2452, 0.0847], ["Ge", 0.0027, 0.5004, 0.0856], ["Ge", 0.2497, 0.7497, 0.0887], ["Ge", 0.5017, 0.0021, 0.0845], ["Ge", 0.7413, 0.2535, 0.0855], ["Ge", 0.5076, 0.4931, 0.0867], ["Ge", 0.7549, 0.743, 0.0881], ["Ge", 0.1159, 0.3649, 0.0414], ["Ge", 0.3765, 0.1273, 0.0369], ["Ge", 0.1263, 0.8755, 0.0462], ["Ge", 0.3722, 0.6175, 0.0484], ["Ge", 0.6029, 0.3544, 0.0376], ["Ge", 0.8566, 0.1238, 0.0402], ["Ge", 0.6306, 0.8649, 0.0456], ["Ge", 0.8754, 0.6228, 0.041], ["Ge", 0.9606, 0.2689, 0.9979], ["Ge", 0.269, 0.9677, 0.0001], ["Ge", 0.9852, 0.779, 0.0025], ["Ge", 0.2587, 0.4863, 0.0056], ["Ge", 0.4278, 0.2675, 0.9799], ["Ge", 0.7598, 0.9633, 0.9976], ["Ge", 0.4876, 0.7487, 0.0057], ["Ge", 0.7565, 0.4758, 0.0043], ["P", 0.8063, 0.1611, 0.8786], ["O", 0.5592, 0.6094, 0.7148], ["O", 0.017, 0.5727, 0.9178], ["O", 0.6664, 0.6114, 0.4505], ["O", 0.1668, 0.6075, 0.6984], ["P", 0.1493, 0.6015, 0.4894], ["O", 0.5528, 0.5086, 0.9076], ["O", 0.757, 0.2819, 0.8905], ["La", 0.8818, 0.1296, 0.7855], ["O", 0.9391, 0.8757, 0.8688], ["La", 0.5432, 0.8548, 0.7464], ["O", 0.5586, 0.6656, 0.6356], ["P", 0.1154, 0.644, 0.936], ["O", 0.3409, 0.9457, 0.8502], ["O", 0.4047, 0.124, 0.5613], ["O", 0.2903, 0.217, 0.9518], ["O", 0.9025, 0.3328, 0.7687], ["O", 0.1877, 0.1187, 0.6893], ["O", 0.2008, 0.0258, 0.5777], ["O", 0.6925, 0.2799, 0.4879], ["La", 0.1545, 0.8633, 0.531], ["O", 0.1505, 0.8604, 0.7247], ["La", 0.8173, 0.3672, 0.6903], ["P", 0.0238, 0.3655, 0.7874], ["O", 0.9415, 0.4275, 0.5611], ["O", 0.2389, 0.5136, 0.4786], ["O", 0.0031, 0.2131, 0.9503], ["O", 0.3628, 0.882, 0.4535], ["O", 0.8217, 0.0744, 0.9142], ["O", 0.5136, 0.407, 0.7376], ["O", 0.0589, 0.7609, 0.9531], ["O", 0.4709, 0.1183, 0.845], ["O", 0.3825, 0.8555, 0.9866], ["O", 0.774, 0.6243, 0.6119], ["O", 0.7479, 0.1842, 0.7216], ["P", 0.2393, 0.3616, 0.5941], ["O", 0.5076, 0.6871, 0.9526], ["O", 0.5235, 0.9381, 0.8886], ["P", 0.4716, 0.9843, 0.8476], ["O", 0.689, 0.1094, 0.5809], ["O", 0.0208, 0.8472, 0.5857], ["O", 0.7772, 0.0043, 0.6742], ["O", 0.575, 0.0449, 0.7067], ["O", 0.9818, 0.5143, 0.6747], ["O", 0.3289, 0.2926, 0.7309], ["O", 0.0226, 0.3105, 0.5005], ["La", 0.3479, 0.8339, 0.9135], ["O", 0.0924, 0.4408, 0.7564], ["O", 0.3433, 0.2786, 0.4672], ["O", 0.1598, 0.1152, 0.452], ["O", 0.8368, 0.6892, 0.5308], ["P", 0.6865, 0.6373, 0.7388], ["O", 0.3262, 0.494, 0.765], ["O", 0.0115, 0.2478, 0.68], ["O", 0.7699, 0.2583, 0.6301], ["O", 0.0989, 0.9934, 0.8412], ["O", 0.0866, 0.2449, 0.7938], ["P", 0.2418, 0.2756, 0.9124], ["O", 0.8484, 0.4178, 0.453], ["O", 0.1278, 0.638, 0.5343], ["O", 0.8129, 0.9155, 0.5322], ["O", 0.6234, 0.4309, 0.6731], ["La", 0.9713, 0.3805, 0.8992], ["O", 0.9948, 0.0737, 0.7271], ["O", 0.2197, 0.967, 0.9481], ["O", 0.0888, 0.7747, 0.8215], ["O", 0.2654, 0.2737, 0.629], ["O", 0.8674, 0.3887, 0.9776], ["P", 0.5246, 0.485, 0.6963], ["La", 0.9742, 0.6412, 0.5892], ["La", 0.9126, 0.87, 0.7174], ["O", 0.1859, 0.7283, 0.4708], ["O", 0.3555, 0.9246, 0.7035], ["La", 0.4037, 0.1399, 0.6726], ["O", 0.6518, 0.7963, 0.5041], ["O", 0.7307, 0.7467, 0.7153], ["O", 0.7439, 0.9824, 0.7485], ["La", 0.7253, 0.4778, 0.5248], ["O", 0.3489, 0.3929, 0.5697], ["O", 0.8362, 0.7997, 0.4648], ["P", 0.7101, 0.0587, 0.7097], ["P", 0.6523, 0.6789, 0.6019], ["O", 0.9016, 0.8997, 0.9822], ["O", 0.1659, 0.3816, 0.9221], ["O", 0.0227, 0.5779, 0.4721], ["O", 0.5534, 0.2073, 0.6315], ["O", 0.3791, 0.4193, 0.9803], ["O", 0.6362, 0.3242, 0.5715], ["O", 0.7603, 0.5293, 0.7367], ["O", 0.5244, 0.0534, 0.4819], ["P", 0.0064, 0.315, 0.5454], ["La", 0.7291, 0.889, 0.8897], ["O", 0.1687, 0.1807, 0.8892], ["O", 0.0315, 0.9514, 0.4882], ["P", 0.0332, 0.6286, 0.6924], ["La", 0.1854, 0.8778, 0.6426], ["La", 0.0381, 0.0332, 0.9152], ["O", 0.0158, 0.0285, 0.6544], ["O", 0.955, 0.2033, 0.5651], ["La", 0.4802, 0.2684, 0.5132], ["O", 0.9859, 0.6685, 0.7343], ["O", 0.6387, 0.6835, 0.7791], ["La", 0.5404, 0.3119, 0.8769], ["La", 0.1821, 0.3911, 0.6875], ["O", 0.9415, 0.9185, 0.7929], ["O", 0.14, 0.3164, 0.5659], ["O", 0.5979, 0.6062, 0.5654], ["P", 0.6081, 0.6101, 0.9299], ["O", 0.014, 0.4303, 0.8283], ["O", 0.4065, 0.4916, 0.6751], ["O", 0.5324, 0.467, 0.4904], ["O", 0.1945, 0.4742, 0.6165], ["P", 0.3358, 0.0198, 0.5774], ["O", 0.2548, 0.7342, 0.6074], ["O", 0.672, 0.6943, 0.9018], ["O", 0.3703, 0.9954, 0.6227], ["O", 0.7337, 0.1, 0.8451], ["O", 0.1699, 0.588, 0.9752], ["O", 0.5291, 0.2495, 0.9411], ["P", 0.0538, 0.1203, 0.6874], ["La", 0.1745, 0.643, 0.7739], ["O", 0.3292, 0.7961, 0.7636], ["P", 0.7858, 0.7996, 0.5099], ["O", 0.3375, 0.3083, 0.8816], ["La", 0.3897, 0.5942, 0.6023], ["P", 0.3915, 0.3782, 0.7608], ["O", 0.6783, 0.9285, 0.9547], ["La", 0.2579, 0.1452, 0.8205], ["O", 0.3706, 0.911, 0.5512], ["O", 0.2125, 0.6809, 0.9068], ["P", 0.6614, 0.2283, 0.6041], ["P", 0.2715, 0.9021, 0.7403], ["La", 0.5839, 0.9511, 0.5438], ["O", 0.01, 0.7312, 0.6623], ["O", 0.5404, 0.9268, 0.8128], ["O", 0.6958, 0.5709, 0.9639], ["O", 0.6632, 0.8103, 0.5917], ["O", 0.4198, 0.3159, 0.8004], ["O", 0.2705, 0.0116, 0.7671], ["La", 0.8915, 0.0293, 0.591], ["O", 0.9315, 0.1843, 0.8612], ["P", 0.0196, 0.8865, 0.8301]]}, "definitions": "The barrier for holes is the channel's valence edge less the insulator's, and that for electrons is the insulator's conduction edge less the channel's. By our own rule, the glass's valence edge passes over one filled level for every 20 anions, which in oxides usually puts it 0.2 to 0.7 eV under the highest, and with nitrogen can put it further. Its conduction edge passes over up to as many empty levels that are spread over fewer than ten atoms.", "run_times": ["r²SCAN and HSE06 on the channel's crystal in our DFT code (8 atoms): 44 s on 16 vCPUs (Intel Xeon).", "melt, quench and vibrations of the glass with PET-MAD, 6 runs (102 atoms): 2,076 to 2,611 s each on 4 vCPUs (AMD EPYC).", "r²SCAN relaxation of the glass in our DFT code, 6 runs (102 atoms): 250 to 768 s each on 16 vCPUs (AMD EPYC, Intel Xeon).", "levels of the glass in our DFT code, once with HSE06 and twice with dielectric-dependent PBE0, 6 runs (102 atoms): 249 to 305 s each on 16 vCPUs (AMD EPYC).", "melt and quench of the insulator on the channel with PET-MAD, 10 runs (230 atoms): 786 to 1,246 s each on 16 vCPUs (AMD EPYC, Intel Xeon).", "r²SCAN relaxation of the stack in our DFT code, 10 runs (230 atoms): 304 to 560 s each on 16 vCPUs (AMD EPYC, Intel Xeon)."]}